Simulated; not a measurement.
{"fragment": "SiHI2", "formula": "SiHI2", "face": "HfSi(210)", "about": "Part of a network of reactions for the thermal atomic layer deposition of HfSi on itself. The slab was cut from the crystal at rev-vdW-DF2's lattice (a = 6.878, b = 3.778, c = 5.234 Å), and is 6.0 Å thick, with its lowest 42% of atoms held and Si outermost. In rev-vdW-DF2 it had the lowest surface energy of 39 endings of 9 low-index faces that aren't polar, each in its smallest cell, at chemical potentials midway between those of the film's equilibria with its two neighbouring solids. In rev-vdW-DF2's tests of this slab with Cl, CO and an adatom, a finer k-mesh than the energies' moved an energy of adsorption by up to 0.004 eV (0.2%), a wider cell (where the site was the same) by 0.009 eV (0.5%), and more held layers by 0.07 eV (4.1%), where the percentages are of those energies' mean size.", "method": "Plane-wave PAW DFT. rev-vdW-DF2 made the structures and vibrations, from starts that learned potentials proposed, and r²SCAN+rVV10, optB88-vdW and RPBE are single points on those structures. optB88-vdW is close kin to rev-vdW-DF2, so their agreement shows little, and RPBE has no dispersion, so it binds large fragments too weakly. A star marks what is adsorbed. Each fragment is alone in its cell on a clean face, where a film that grows is crowded and rough. Energies are electronic, with no zero-point energy unless they say so. The slab is Hf24Si24, with its lowest 20 atoms held, in a cell of 1.07 nm² by 22.5 Å, with a dipole correction. Its k-mesh is 2×2 shifted for structures and 3×3 for energies, which are extrapolated from a Gaussian smearing of 0.2 eV. Each energy had a search for lower electronic states. rev-vdW-DF2's also tested for a magnet, and the other methods have spin only where it found one. Free molecules and solids were relaxed in rev-vdW-DF2 too, in cells and meshes of their own, and each method has one cutoff for them and the slab. Atoms count as bonded within 1.22 times the sum of their covalent radii plus 0.1 Å, and hollows of different stacking aren't told apart. Wavenumbers are with the slab held still, so by the reduced mass the stretch of a bond to one of its atoms is too low, by up to about half where that atom is much the lighter.", "search": "The learned potential PET-MAD relaxed 112 starts, which were made by docking it at random sites. It then tried 64 changes to the lowest. Another learned potential relaxed 144 more starts. DFT relaxed 5 of the proposed structures.", "known_errors": ["Against 9 binding energies of H, O and small molecules on Ru, Rh and Ir, derived from measurements, the mean absolute error was 0.33 eV (29% of the mean size) in rev-vdW-DF2, 0.49 (43%) in r²SCAN+rVV10, 0.33 (29%) in optB88-vdW and 0.29 (25%) in RPBE. In rev-vdW-DF2, all of them were too strong. RPBE's error is mostly that of NH₃ and two alkanes, which it binds too weakly or not at all. In rev-vdW-DF2, 7 differences between them of over 0.2 eV (0.61 on average) were 25% off, and 100% had the right sign. So rev-vdW-DF2 missed our pass mark (0.2 eV and 25%, with differences under 50% off and 85% right in sign). Trends between faces are barely tested. No measured case had a halogen, a precursor or a large ligand, or was on Mo or a compound.", "A random 75 early fragments were searched again, about three times as hard and from another seed. In rev-vdW-DF2 that found a state over 0.1 eV lower (3% of a mean formation energy) in 6 of them, by at most 0.8 eV. The larger ones among them had had about 50 to 65 starts on PET-MAD, where later ones have 112."], "first_starts_that_became_something_else_on_PET-MAD": {"SiHI* + I*": 45, "SiH* + 2 I*": 32}, "formation_energy_eV": {"reaction": "2 HI(g) + SiH4(g) → SiHI2* + 2.5 H2(g)", "rev-vdW-DF2": -3.62, "r²SCAN+rVV10": -3.59, "optB88-vdW": -3.67, "RPBE": -2.35, "range": "1.32 eV, 40% of their mean size (0.08 eV without RPBE)", "signs": "agree"}, "in_rev-vdW-DF2": {"bonded": "I to 1 Hf (×2); Si to 1 Hf and 1 Si; H to 1 Hf", "bonds_to_the_slab_Å": {"I1–Hf(s)": [2.82], "Si2–Si(s)": [2.37], "Si2–Hf(s)": [3.15], "H3–Hf(s)": [2.1], "I4–Hf(s)": [2.85]}, "own_bonds_Å": {"I1–Si2": 3.06, "Si2–H3": 1.61, "Si2–I4": 2.86}, "bader_charge_e": -0.83, "bader_charges_e": {"I1": -0.47, "Si2": 0.73, "H3": -0.65, "I4": -0.45}, "work_function_eV": {"clean": 4.4, "with_it": 4.8}, "d_band_centre_of_the_bonded_atoms_when_clean_eV": 1.4, "largest_move_of_a_slab_atom_Å": 0.18, "wavenumbers_cm-1": "25 29 46 65 105 117 141 156 265 501 947 1562", "poses_and_their_eV_above_it_on_the_structures_mesh": [["I to 1 Hf (×2); Si to 1 Hf and 1 Si; H to 1 Hf", 0.0], ["I to 1 Hf (×2); Si to 1 Hf", 0.03], ["I to 1 Hf (×2); Si to 1 Hf", 0.18], ["I to 1 Hf; Si to 2 Hf and 1 Si; H to 1 Hf", 0.33], ["I to 2 Hf; Si to 1 Hf and 1 Si; I to 1 Hf", 0.53]], "structure_Å": "I1 0.00 0.00 2.54; Si2 1.98 2.26 1.96; H3 1.01 3.35 1.28; I4 4.08 4.14 2.50; Hf(s) 0.25 0.01 -0.27; Hf(s) 0.93 3.31 -0.82; Si(s) 2.64 1.24 -0.07; Hf(s) 4.25 3.59 -0.29"}, "run_times": ["a search for a fragment's poses with the learned potential PET-MAD (52 atoms): 266 s on 16 vCPUs (AMD EPYC).", "relaxations with a learned potential, and not DFT (52 atoms): 18 s on one shared H100.", "rev-vdW-DF2 relaxation of a slab, 6 runs (48 to 52 atoms): 48 to 173 s each on 16 vCPUs (AMD EPYC, Intel Xeon).", "rev-vdW-DF2 single point on a slab, with a search for lower electronic states, 4 runs (48 to 52 atoms): 25 to 290 s each on 16 vCPUs (AMD EPYC, Intel Xeon).", "r²SCAN+rVV10 single point on a slab, with a search for lower electronic states, 2 runs (48 to 52 atoms): 90 to 157 s each on 16 vCPUs (AMD EPYC, Intel Xeon).", "optB88-vdW single point on a slab, with a search for lower electronic states, 2 runs (48 to 52 atoms): 35 to 50 s each on 16 vCPUs (AMD EPYC).", "RPBE single point on a slab, with a search for lower electronic states, 2 runs (48 to 52 atoms): 24 to 28 s each on 16 vCPUs (AMD EPYC).", "rev-vdW-DF2 force constants of an adsorbate by finite differences in the DFT code (52 atoms): 281 s on 16 vCPUs (Intel Xeon)."]}